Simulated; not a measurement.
{"step": "CH3CH2CH2CH* → CH3CH2CH2C* + H*", "face": "RuAl(110)", "about": "Part of a network of reactions for the thermal atomic layer deposition of RuAl on itself. The slab was cut from the crystal at rev-vdW-DF2's lattice (a = 2.993 Å), and is 6.3 Å thick, with its lowest 50% of atoms held and Al and Ru outermost. In rev-vdW-DF2 its surface energy is 42% above that of the lowest face that was tried, (100), at chemical potentials midway between those of the film's equilibria with its two neighbouring solids. In rev-vdW-DF2's tests of this slab with Cl, CO and an adatom, a finer k-mesh than the energies' moved an energy of adsorption by up to 0.007 eV (0.4%), a wider cell (where the site was the same) by 0.01 eV (0.6%), and more held layers by 0.05 eV (2.7%), where the percentages are of those energies' mean size. The clean slab has no moment in rev-vdW-DF2, but r²SCAN+rVV10 has a magnetic state that is 1 meV an atom lower, which isn't used.", "method": "Plane-wave PAW DFT in our DFT code. rev-vdW-DF2 made the structures and vibrations, from starts that learned potentials proposed, and r²SCAN+rVV10, optB88-vdW and RPBE are single points on those structures. optB88-vdW is close kin to rev-vdW-DF2, so their agreement shows little, and RPBE has no dispersion, so it binds large fragments too weakly. A star marks what is adsorbed. Each fragment is alone in its cell on a clean face, where a film that grows is crowded and rough. Energies are electronic, with no zero-point energy unless they say so. The slab is Al32Ru32, with its lowest 32 atoms held, in a cell of 1.01 nm² by 25 Å, with a dipole correction. Its k-mesh is 2×2 shifted for structures and 3×3 for energies, which are extrapolated from a Gaussian smearing of 0.2 eV. Each energy had a search for lower electronic states. rev-vdW-DF2's also tested for a magnet, and the other methods have spin only where it found one. Wavenumbers are with the slab held still, so by the reduced mass the stretch of a bond to one of its atoms is too low, by up to about half where that atom is much the lighter. Reactants and products are each at their lowest found, and apart, from runs that aren't among those timed here. Atoms count as bonded within 1.22 times the sum of their covalent radii plus 0.1 Å, and hollows of different stacking aren't told apart.", "search": "The learned potential PET-MAD began 18 scans and 40 guesses with the bonds half made, and refined the lowest, which it also tried at 24 other places. Another learned potential climbed from 32 copies of the lowest tops. DFT tried 4 of the lowest paths, and a lower one may exist. Moves between sites and conformers are taken to be faster than the step. One calculator jumped between all these structures, which is the likely cause of any warning on its trajectory's energy.", "known_errors": ["Against 15 barriers of small molecules on Ru, Rh, Ir and NiAl, derived from measurements (three are those of functionals that match molecular beams, one of them RPBE), the mean absolute error was 0.41 eV (46% of the mean size) in rev-vdW-DF2, 0.50 (55%) in r²SCAN+rVV10, 0.35 (39%) in optB88-vdW and 0.16 (18%) in RPBE. On average rev-vdW-DF2 put the 7 from the gas 0.56 eV (77%) too low, the 5 splittings on the surface 0.29 eV (31%) too low and the 3 recombinations 0.28 eV (22%) too high. In rev-vdW-DF2, 29 differences between them of over 0.2 eV (0.87 on average) were 58% off, and 86% had the right sign. So rev-vdW-DF2 missed our pass mark (0.2 eV and 25%, with differences under 50% off and 85% right in sign). RPBE met it. Trends between faces are barely tested. No measured case had a halogen, a precursor or a large ligand, or was on Mo or a silicide.", "A random 162 steps were searched again on PET-MAD alone, about three times as hard and from another seed. In rev-vdW-DF2 its top was over 0.1 eV lower (about 14% of a typical barrier) in 24, and that much higher in 11. Only 10 of the lower ones were converged saddles that lead to the products, and those were at most 0.5 eV lower.", "As a test of the program alone, VASP made r²SCAN+rVV10 single points on the same structures for 1099 steps of smaller fragments without spin. Its barriers differed from our DFT code's by a mean 0.004 eV (0.6% of their mean size), and by at most 0.03."], "outcome": "In DFT a rough band between a minimum of the reactants and one of the products showed no saddle above both, so the top is the highest minimum on it.", "top_above_the_reactants_eV": {"rev-vdW-DF2": 0.21, "r²SCAN+rVV10": 0.23, "optB88-vdW": 0.19, "RPBE": 0.29, "range": "0.10 eV, 43% of their mean size (0.04 eV without RPBE)"}, "reaction_energy_eV": {"rev-vdW-DF2": -0.77, "r²SCAN+rVV10": -0.88, "optB88-vdW": -0.76, "RPBE": -0.74, "range": "0.14 eV, 18% of their mean size (0.12 eV without RPBE)", "signs": "agree"}, "rates": {"about": "By transition-state theory, at kT/h over the highest in free energy of the top and the two sides, with no tunnelling, diffusion or count of equivalent paths. Where two fragments meet, a constant is per site, and is to be multiplied by both coverages. The adsorbate's atoms vibrate harmonically on a rigid slab, with imaginary modes and those under 50 cm⁻¹ raised to that, which understates the entropy of what is loosely bound.", "°C": [200, 300, 400], "forward": {"rev-vdW-DF2_zero_point_change_to_the_top_eV": -0.05, "rev-vdW-DF2_prefactor_over_the_top_at_300_°C_per_s": "3.3e+13", "log10_rate_constant_per_s": {"rev-vdW-DF2": [11.7, 12.1, 12.4], "r²SCAN+rVV10": [11.5, 12.0, 12.3], "optB88-vdW": [11.9, 12.2, 12.5], "RPBE": [10.9, 11.5, 11.9], "range": [1.0, 0.7, 0.6], "range_without_RPBE": [0.4, 0.2, 0.2]}}, "backward": {"rev-vdW-DF2_zero_point_change_to_the_top_eV": 0.03, "rev-vdW-DF2_prefactor_over_the_top_at_300_°C_per_s": "1.1e+13", "log10_rate_constant_per_s": {"rev-vdW-DF2": [2.2, 4.2, 5.6], "r²SCAN+rVV10": [0.9, 3.1, 4.6], "optB88-vdW": [2.4, 4.4, 5.7], "RPBE": [1.7, 3.7, 5.2], "range": [1.5, 1.3, 1.1], "range_without_RPBE": [1.5, 1.3, 1.1]}}}, "in_rev-vdW-DF2": {"apart": {"CH3CH2CH2CH*": "C to 1 Al and 2 Ru; C to 1 Ru; H to 1 Ru", "CH3CH2CH2C*": "C to 2 Al and 2 Ru", "H*": "H to 2 Ru"}, "along_the_path": {"before": {"eV_against_the_top_on_the_structures_mesh": 0.0, "parting_C1–H2_Å": 1.24, "bonded": "C to 1 Al and 2 Ru; H to 1 Ru"}, "top": {"eV_against_the_top_on_the_structures_mesh": 0.0, "parting_C1–H2_Å": 1.24, "bonded": "C to 1 Al and 2 Ru; H to 1 Ru"}, "after": {"eV_against_the_top_on_the_structures_mesh": -0.94, "parting_C1–H2_Å": 2.99, "bonded": "C to 1 Al and 2 Ru; H to 2 Ru"}}, "at_the_top": {"bonds_to_the_slab_Å": {"C1–Ru(s)": [2.02, 2.08], "C1–Al(s)": [2.27], "H2–Ru(s)": [1.79]}, "own_bonds_Å": {"C1–H2": 1.24, "C1–C3": 1.53, "C3–C6": 1.55, "C6–C9": 1.53}, "bader_charge_e": -0.59, "bader_charges_e": {"C1": -0.65, "C3": 0.04, "C6": 0.05, "C9": 0.02}, "work_function_eV": {"clean": 4.91, "with_it": 4.25}, "d_band_centre_of_the_bonded_atoms_when_clean_eV": -0.83, "largest_move_of_a_slab_atom_Å": 0.14, "wavenumbers_cm-1": "48 61 103 122 197 233 290 314 354 525 585 734 802 853 955 1021 1037 1051 1178 1226 1282 1306 1315 1357 1361 1402 1419 1426 1801 2642 2899 2925 2943 2958 2974 3022", "structure_Å": "C1 0.00 0.00 1.44; H2 -0.06 1.20 1.74; C3 0.36 -0.59 2.80; H4 -0.52 -0.43 3.45; H5 0.46 -1.69 2.72; C6 1.60 0.01 3.49; H7 1.46 -0.06 4.58; H8 1.65 1.09 3.25; C9 2.92 -0.66 3.14; H10 3.77 -0.20 3.67; H11 2.91 -1.74 3.36; H12 3.16 -0.56 2.04; Al(s) 1.40 -0.95 -0.08; Ru(s) -1.23 -0.88 0.11; Ru(s) 0.48 1.49 0.06"}}, "run_times": ["a search for a fragment's poses with the learned potential PET-MAD (76 atoms): 376 s on 16 vCPUs (AMD EPYC).", "a search for a step's saddles with the learned potential PET-MAD (76 atoms): 1,029 s on 16 vCPUs (Intel Xeon).", "rev-vdW-DF2 search for a saddle and its ends in our DFT code, with the learned potential PET-MAD choosing the steps, 2 runs (76 atoms): 290 to 2,002 s each on 16 vCPUs (AMD EPYC, Intel Xeon).", "rev-vdW-DF2 relaxation of a slab in our DFT code (64 atoms): 22 s on 16 vCPUs (AMD EPYC).", "rev-vdW-DF2 single point on a slab in our DFT code, with a search for lower electronic states, 3 runs (64 to 76 atoms): 15 to 615 s each on 16 vCPUs (AMD EPYC, Intel Xeon).", "r²SCAN+rVV10 single point on a slab in our DFT code, with a search for lower electronic states, 2 runs (64 to 76 atoms): 106 to 202 s each on 16 vCPUs (AMD EPYC, Intel Xeon).", "optB88-vdW single point on a slab in our DFT code, with a search for lower electronic states, 2 runs (64 to 76 atoms): 29 to 33 s each on 16 vCPUs (AMD EPYC).", "RPBE single point on a slab in our DFT code, with a search for lower electronic states, 2 runs (64 to 76 atoms): 24 to 39 s each on 16 vCPUs (AMD EPYC, Intel Xeon).", "searches for saddles and their ends with a learned potential, and not DFT (76 atoms): 20 s on one shared H100.", "rev-vdW-DF2 force constants of an adsorbate by finite differences in our DFT code, 2 runs (76 atoms): 465 to 666 s each on 16 vCPUs (Intel Xeon)."]}